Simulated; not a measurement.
{"formula": "Ni5Al2Ge", "space_group": "I4/mmm", "property": "Bader charges", "method": {"name": "r²SCAN, with Bader's analysis of the density", "program": "our DFT code", "known_error": "In our tests on over 100 crystals, our DFT code's and VASP's mean charges of an element differed by 0.01 e in the median, and by about 0.3 e at most, in perchlorates, where our DFT code's match a calculation with all the electrons."}, "notes": ["Sites are numbered by element in the order of the structure's list, and are given only where an element's atoms differ by 0.05 e or more.", "A Bader charge is not an oxidation state: in a salt it's usually smaller, and in an alloy it also counts how the atoms share the space.", "Our own script averages the atoms' charges, and gives any maximum of the density on a bond between two like atoms of a non-metal or metalloid to those atoms.", "Electrons between the atoms, as in an electride, count as an atom's unless the density has a maximum there."], "structure": {"cell": {"a": 3.708, "c": 13.306}, "sites": [["Ni", "2a", 0, 0, 0], ["Ni", "8g", 0, 0.5, 0.1262], ["Al", "4e", 0, 0, 0.2462], ["Ge", "2b", 0, 0, 0.5]], "relaxed_in": "r²SCAN", "starting_structure": "a calculated one from the Alexandria database"}, "values": {"mean_charges_e": {"Ni": -0.81, "Al": 1.95, "Ge": 0.13}, "charges_of_unlike_sites_e": {"Ni1": -0.04, "Ni2": -1.0}, "mean_basin_volumes_Å3": {"Ni": 13.5, "Al": 5.3, "Ge": 13.1}}, "ground_state": {"method": "r²SCAN", "program": "our DFT code", "energy_above_hull_meV_per_atom": 61, "magnetic_order": "none"}, "run_times": {"this_property": ["Our DFT code, r²SCAN single point with Bader charges (8 atoms, 1,125 k-points): 30 s on 4 vCPUs (AMD EPYC)."]}}